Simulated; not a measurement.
{"formula": "BiInS2", "space_group": "C2/c", "property": "band gap", "method": {"name": "HSE06, without phonons or spin–orbit coupling, but for the values that name the coupling", "program": "dft", "known_error": "In our tests HSE06 closed several narrow gaps, of up to 0.3 eV, and an optical one of 0.75 eV. A zero can also be false where the real crystal has a lower symmetry."}, "notes": ["The calculation keeps the crystal's symmetry, so it could miss a gap that needs orbitals or charges to order, or atoms to pair."], "values": {"band_gap_eV": 0.0, "band_gap_with_spin_orbit_eV": 0.0}, "structure": {"cell": {"a": 17.09, "b": 3.641, "c": 6.649, "beta": 105.08}, "sites": [["Bi", "4a", 0, 0, 0], ["In", "4c", 0.25, 0.25, 0], ["S", "8f", 0.1614, 0.2331, 0.6107]], "relaxed_in": "r²SCAN+rVV10", "starting_structure": "a calculated one from the Alexandria database"}, "ground_state": {"method": "r²SCAN+rVV10", "program": "dft", "energy_above_hull_meV_per_atom": 43, "band_gap_eV": 0.0, "band_gap_with_spin_orbit_eV": 0.0, "magnetic_order": "none"}, "notes_on_the_results": {"notes": ["When HSE06 is made self-consistent with spin–orbit coupling, there is still no gap.", "The remaining notes are on the crystal's structure and ground state.", "Another structure of this formula, one from Alexandria in space group P2_1/m, lies 13 meV per atom below the crystal."]}, "run_times": {"this_property": ["HSE06 single point with band energies (8 atoms, 80 k-points, bands at 6 k-points): 1.9 min on 16 vCPUs (AMD EPYC).", "r²SCAN+SOC single point with band energies (8 atoms, 135 k-points, with a search for the band edges over many further k-points): 14 s on 16 vCPUs (AMD EPYC).", "HSE06+SOC single point with band energies (8 atoms, 80 k-points, bands at 4 k-points): 46 min on 16 vCPUs (AMD EPYC).", "r²SCAN single point (8 atoms, 60 k-points): 7 s on 4 vCPUs (AMD EPYC).", "r²SCAN single point (8 atoms, 480 k-points): 8 s on 16 vCPUs (AMD EPYC).", "r²SCAN single point with band energies (8 atoms, 240 k-points, bands at 296 k-points): 8 s on 16 vCPUs (AMD EPYC).", "Together these used 13 vCPU-hours."]}}